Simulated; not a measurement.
{"formula": "AgVF6", "space_group": "R-3m", "property": "effective masses", "method": {"name": "r²SCAN without spin–orbit coupling or phonons, as the bare bands' conductivity masses, averaged over each edge's carriers at 300 K", "program": "The DFT code and BoltzTraP2 26.3.1"}, "notes": ["A carrier's mass is the harmonic mean over directions.", "The distance to the next band is the least at one k-point, among the states within 0.1 eV of the edge.", "Spin–orbit coupling splits a degenerate valence top, and can make the holes' density-of-states mass lighter.", "Coordinates of k are in the reciprocal axes of the conventional cell.", "The remaining notes are on the crystal's structure and ground state.", "r²SCAN puts Cu's and Ag's filled d levels too high, so such a compound's gap is typically 1 to 2 eV too narrow, and can close."], "caution": "Some of these results are doubtful; see the notes after them.", "structure": {"cell": {"a": 7.071, "c": 6.917}, "sites": [["Ag", "3a", 0, 0, 0], ["V", "3b", 0, 0, 0.5], ["F", "18h", 0.1178, 0.8822, 0.6514]], "relaxed_in": "r²SCAN", "starting_structure": "a calculated one from the Alexandria database"}, "values": {"electron_mass_mₑ": 14, "electron_masses_by_direction_mₑ": {"in the ab plane": 13, "along c": 16}, "electron_density_of_states_mass_mₑ": 19, "effective_density_of_conduction_states_at_300_K_per_cm3": 2e+21, "conduction_bottom_at": "near k = (0, 0.94, 0.16)", "distance_to_the_next_conduction_band_eV": 0.0, "hole_mass_mₑ": 6.4, "hole_masses_by_direction_mₑ": {"in the ab plane": 4.9, "along c": 16}, "hole_density_of_states_mass_mₑ": 22, "effective_density_of_valence_states_at_300_K_per_cm3": 2.6e+21, "valence_top_at": "zone-boundary point k = (0, 1, 0.5)", "distance_to_the_next_valence_band_eV": 0.0}, "ground_state": {"method": "r²SCAN", "program": "dft", "energy_above_hull_meV_per_atom": 24, "magnetic_order": "none"}, "notes_on_the_results": {"notes": ["The valence band comes within 0.02 eV of its top at a point near k = (0, 0.94, 0.16) too.", "Two bands meet at the valence top, to within 5 meV.", "The gap of these bands, 1.66 eV, is well under HSE06's with spin–orbit coupling, 2.78, so their edges may be other states than the real ones, or have other shapes.", "The remaining notes are on the crystal's structure and ground state.", "The crystal lies 24 meV per atom above another structure of this formula, one from Alexandria in space group R-3."], "on_the_method": {"known_error": "We have no test on bands as narrow as its electrons' and holes', whose masses depend strongly on the functional, and whose real carriers often hop as small polarons."}}, "run_times": {"this_property": ["r²SCAN single point with band energies, 4 runs (8 atoms, 100 k-points): from 5 s (bands at 1 k-point) to 18 s (bands at 277 k-points) on 4 vCPUs (Intel Xeon), summing to 48 s.", "r²SCAN single point with band energies, 2 runs (8 atoms, 100 k-points, bands at 320 k-points): 8 to 12 s each on 16 vCPUs (Intel Xeon).", "BoltzTraP2, band interpolation and Boltzmann transport (8 atoms, 8 bands, 556 irreducible k-points): 9 s on 4 vCPUs (AMD EPYC).", "Together these used 9.1 vCPU-minutes."]}}